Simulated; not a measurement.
{"material": "amorphous SiO₂/largely crystalline HfO₂ with an oxide layer of 50% B and 50% Ce", "family": "dipole layers between amorphous silica and largely crystalline hafnia", "design": {"dopant": "B", "codopant": "Ce", "share": 50}, "added_cations_1e14_per_cm2": {"B": 3.63, "Ce": 3.63}, "method": "Learned potentials made this structure. NEP89 quenched the two films, and PET-MAD relaxed them, and then, with every mass set to 25 u, melted the middle of the stack at 5000 K, held it at 3200 K for 4.5 ps, cooled it to 1400 K in 9 ps and then to 100 K, and relaxed it. r²SCAN at 500 eV (PAW, Γ point, dipole correction) then relaxed it for up to 12 steps, towards 0.12 eV/Å. Atoms tagged 0 stayed where the potentials put them, and those tagged 2 moved as one body. The undoped stacks' and crystalline oxides' values were calculated beforehand in the DFT code, with the same PAW files. A threshold shift is the vacuum step of a blank, which is the same stack with a layer of HfO₂, less this stack's.", "check_against_measurements": "This method missed its check: for six elements, differences between mean shifts were 0.32 V off, where 0.25 was allowed and predicting no change gives 0.44. That supports a large change's direction, and not its size. The other quantities are unchecked. No measured shift was compared for B. No measured shift was compared for Ce.", "limits": "There is no silicon channel, gate metal or fixed charge, and the layer was put at the interface by hand. The potentials have no explicit long-range electrostatics. PET-MAD's energies favour large dipoles more than r²SCAN's do, so it probably exaggerates differences between layers. The slab's free faces can set its gap. The melt's height is fixed by an assumed volume for each oxide, which the added thickness mostly repeats.", "note": "This is one small glass. Its step scatters from glass to glass by 0.6 to 1.2 V, depending on the layer, so only the mean of many is a prediction. A state's shares are as the DFT code divides it among the atoms, and another division would give other shares.", "zero_of_the_shifts": "The blank only adds HfO₂ to HfO₂, which should shift nothing, yet its vacuum step lies 0.26 ± 0.05 V from that of the stack with no layer, for an unknown cause. So the zero of these shifts is unsure by about that much, and those from the blank were mostly more negative than the measured ones.", "threshold_shift_of_all_cells_V": {"mean": -0.518, "standard_error": 0.064, "cells": 124, "mean_from_the_stack_with_no_layer": -0.257}, "r2SCAN": {"vacuum_step_hafnia_less_silica_eV": -1.578, "slab_gap_eV": 1.111, "highest_filled_state_shares": {"O": 0.93, "Si": 0.03, "Hf": 0.01, "Ce": 0.03, "B": 0.0}, "lowest_empty_state_shares": {"O": 0.04, "Si": 0.0, "Hf": 0.0, "Ce": 0.96, "B": 0.0}, "threshold_shift_V": 0.007, "largest_force_left_eV_per_angstrom": 0.101, "dopants": {"B": {"effective_coordination_number": 2.97, "oxygen_bond_angstrom": 1.374, "share_of_its_oxygens_on_Si": 0.33, "share_of_its_oxygens_on_Hf": 0.58}, "Ce": {"effective_coordination_number": 4.89, "oxygen_bond_angstrom": 2.207, "share_of_its_oxygens_on_Si": 0.5, "share_of_its_oxygens_on_Hf": 0.5}}, "Si_O_Si_bridges": 39, "oxygens_on_one_Si": 18, "O_O_bonds": 0}, "structure_from_the_learned_potentials": {"cell_angstrom": [10.5, 10.5, 29.0], "elements": "O Si Si O O Si Si O O Si O O O O O O Si Si O O O O O Si O O O O O Si O O Si Si Si O O O O O Si O Si O O Si O Si O O O O O O Si Si Si O Si O Si O O O O O Si Si Si O O O O O O O Hf O O Hf Hf O Hf O Hf O O Hf O O O Hf O O Hf O Hf O O Hf O O O O Hf O O O Hf Hf O O O Hf O Hf O Hf O O O Hf O Hf O Hf O O O Hf O O Hf O O Hf O Hf O O O Hf O O O O O O Ce O Ce B B B B O Ce O O O O O O O Ce O", "tags": "0111011010010010000011001111000001011000110100110100011000110100110110001221211212112121121222211112112222122112222121112112211212111221221121221111111111111111111111", "positions_angstrom": [[3.617, 1.126, 7.38], [7.49, 3.635, 13.637], [7.882, 2.887, 10.623], [8.496, 1.393, 10.323], [2.63, 7.328, 5.554], [4.28, 8.659, 12.738], [1.501, 1.359, 10.62], [6.095, 4.151, 5.791], [9.297, 7.303, 14.101], [1.507, 3.139, 6.176], [9.418, 0.23, 6.007], [1.854, 8.3, 9.971], [2.141, 4.634, 5.937], [0.182, 6.115, 5.999], [6.319, 2.89, 10.115], [10.441, 2.784, 5.844], [6.279, 2.517, 5.981], [1.749, 6.162, 6.33], [7.219, 9.412, 6.859], [8.988, 1.961, 7.93], [1.711, 0.044, 11.536], [5.982, 3.19, 13.825], [2.459, 2.173, 5.28], [8.832, 9.543, 6.96], [7.482, 5.266, 13.574], [2.707, 8.225, 12.401], [5.003, 8.192, 11.333], [0.178, 8.546, 12.19], [9.32, 8.074, 6.564], [2.61, 7.685, 8.649], [4.846, 8.746, 6.32], [6.202, 2.205, 7.58], [6.778, 5.261, 6.781], [7.669, 9.858, 14.408], [9.443, 6.507, 6.935], [0.467, 0.941, 9.474], [4.205, 9.692, 16.432], [1.699, 2.822, 7.771], [9.465, 6.393, 8.567], [7.808, 2.2, 5.529], [10.249, 8.635, 13.788], [6.177, 6.189, 10.54], [3.26, 8.761, 6.097], [8.694, 4.069, 9.853], [5.09, 1.649, 5.264], [9.194, 1.832, 6.306], [2.904, 1.673, 9.886], [1.571, 8.93, 11.444], [9.324, 9.931, 8.459], [4.458, 7.684, 14.081], [3.969, 6.852, 8.963], [2.619, 8.9, 7.575], [6.53, 4.688, 8.281], [9.297, 9.908, 14.064], [2.399, 3.456, 13.545], [3.077, 2.262, 8.407], [6.088, 8.315, 7.226], [6.265, 6.781, 6.736], [9.519, 5.473, 9.946], [8.564, 3.205, 14.793], [3.602, 1.123, 5.749], [3.42, 2.417, 12.927], [8.343, 5.433, 6.436], [1.749, 6.509, 7.937], [1.065, 8.402, 14.689], [8.969, 6.435, 11.109], [5.746, 3.326, 8.658], [9.419, 0.921, 9.088], [5.26, 7.332, 9.92], [5.972, 8.356, 8.859], [3.092, 10.142, 5.247], [4.138, 3.494, 8.507], [8.035, 3.099, 12.197], [0.295, 7.911, 21.73], [0.344, 9.662, 23.685], [6.714, 9.658, 20.007], [1.71, 9.661, 22.21], [3.01, 4.616, 14.515], [1.43, 4.27, 17.845], [6.958, 2.654, 22.228], [7.704, 9.68, 17.994], [5.547, 0.909, 21.74], [5.288, 0.848, 19.652], [1.305, 9.884, 19.988], [9.55, 4.405, 23.32], [9.049, 8.146, 18.213], [8.402, 9.658, 23.75], [0.102, 4.38, 19.51], [6.008, 6.17, 16.443], [8.07, 4.404, 21.942], [6.944, 4.288, 18.22], [6.958, 6.155, 22.228], [3.145, 9.659, 23.744], [8.404, 6.158, 23.75], [1.709, 2.66, 22.207], [4.108, 9.69, 19.765], [5.231, 7.901, 19.69], [1.563, 5.738, 20.025], [0.931, 7.516, 18.155], [6.962, 9.656, 22.224], [6.691, 6.248, 19.883], [4.444, 10.195, 12.997], [5.588, 2.654, 23.7], [5.543, 4.404, 21.742], [1.708, 6.161, 22.21], [2.824, 7.911, 21.926], [0.226, 5.621, 14.962], [8.073, 7.906, 21.936], [9.548, 7.907, 23.32], [5.376, 4.429, 19.608], [9.483, 3.465, 17.71], [5.544, 7.9, 21.741], [8.403, 2.654, 23.753], [9.551, 0.908, 23.319], [5.589, 6.153, 23.701], [5.027, 1.471, 13.774], [0.293, 4.41, 21.728], [2.777, 2.71, 18.41], [9.081, 0.604, 18.537], [3.045, 6.658, 16.211], [0.346, 2.66, 23.686], [7.957, 2.49, 18.61], [3.953, 4.369, 18.07], [4.292, 4.408, 23.322], [5.588, 9.657, 23.691], [2.677, 5.996, 18.37], [4.17, 6.103, 19.867], [2.827, 0.908, 21.924], [6.656, 2.616, 20.149], [4.292, 7.907, 23.322], [1.492, 2.711, 20.023], [3.768, 7.778, 18.157], [0.172, 1.079, 19.642], [2.823, 4.413, 21.926], [0.344, 6.158, 23.686], [4.805, 7.656, 16.195], [0.298, 0.914, 21.728], [4.293, 0.907, 23.32], [7.567, 9.586, 16.03], [6.319, 8.089, 17.937], [8.075, 0.907, 21.933], [7.505, 6.241, 17.748], [3.146, 2.66, 23.737], [3.146, 6.161, 23.741], [4.181, 2.603, 19.854], [1.356, 1.167, 17.956], [3.928, 1.015, 17.872], [7.018, 8.632, 13.536], [10.364, 3.542, 15.786], [6.592, 0.994, 18.072], [7.321, 6.876, 12.335], [1.03, 4.09, 11.319], [9.557, 6.369, 15.105], [10.106, 7.274, 18.433], [4.249, 0.547, 16.569], [4.352, 1.464, 15.621], [2.231, 6.544, 14.233], [1.732, 4.545, 12.415], [9.6, 6.023, 18.84], [9.393, 2.728, 20.058], [8.785, 6.124, 16.178], [6.886, 0.687, 14.032], [0.526, 4.97, 10.41], [0.9, 2.714, 11.268], [2.369, 9.526, 18.214], [1.217, 2.722, 14.404]]}, "structure_after_r2SCAN": {"cell_angstrom": [10.5, 10.5, 29.0], "elements": "O Si Si O O Si Si O O Si O O O O O O Si Si O O O O O Si O O O O O Si O O Si Si Si O O O O O Si O Si O O Si O Si O O O O O O Si Si Si O Si O Si O O O O O Si Si Si O O O O O O O Hf O O Hf Hf O Hf O Hf O O Hf O O O Hf O O Hf O Hf O O Hf O O O O Hf O O O Hf Hf O O O Hf O Hf O Hf O O O Hf O Hf O Hf O O O Hf O O Hf O O Hf O Hf O O O Hf O O O O O O Ce O Ce B B B B O Ce O O O O O O O Ce O", "tags": "0111011010010010000011001111000001011000110100110100011000110100110110001221211212112121121222211112112222122112222121112112211212111221221121221111111111111111111111", "positions_angstrom": [[3.617, 1.126, 7.38], [7.473, 3.689, 13.574], [7.891, 2.887, 10.594], [8.497, 1.385, 10.324], [2.63, 7.328, 5.554], [4.275, 8.721, 12.648], [1.489, 1.376, 10.602], [6.095, 4.151, 5.791], [9.171, 7.444, 14.075], [1.507, 3.139, 6.176], [9.418, 0.23, 6.007], [1.832, 8.305, 9.955], [2.141, 4.634, 5.937], [0.182, 6.115, 5.999], [6.318, 2.886, 10.119], [10.441, 2.784, 5.844], [6.279, 2.517, 5.981], [1.749, 6.162, 6.33], [7.219, 9.412, 6.859], [8.988, 1.961, 7.93], [1.661, 0.067, 11.533], [5.929, 3.323, 13.658], [2.459, 2.173, 5.28], [8.832, 9.543, 6.96], [7.593, 5.311, 13.57], [2.685, 8.295, 12.368], [4.954, 8.223, 11.255], [0.145, 8.538, 12.134], [9.32, 8.074, 6.564], [2.61, 7.685, 8.649], [4.846, 8.746, 6.32], [6.202, 2.205, 7.58], [6.778, 5.261, 6.781], [7.624, 9.969, 14.186], [9.443, 6.507, 6.935], [0.468, 0.95, 9.452], [4.105, 9.748, 16.232], [1.699, 2.822, 7.771], [9.465, 6.393, 8.567], [7.808, 2.2, 5.529], [10.197, 8.702, 13.719], [6.158, 6.191, 10.53], [3.26, 8.761, 6.097], [8.698, 4.052, 9.8], [5.09, 1.649, 5.264], [9.194, 1.832, 6.306], [2.902, 1.666, 9.883], [1.537, 8.96, 11.406], [9.324, 9.931, 8.459], [4.472, 7.74, 13.967], [3.969, 6.852, 8.963], [2.619, 8.9, 7.575], [6.53, 4.688, 8.281], [9.274, 10.006, 13.939], [2.381, 3.517, 13.444], [3.077, 2.262, 8.407], [6.088, 8.315, 7.226], [6.265, 6.781, 6.736], [9.534, 5.445, 9.906], [8.456, 3.163, 14.775], [3.602, 1.123, 5.749], [3.377, 2.476, 12.791], [8.343, 5.433, 6.436], [1.749, 6.509, 7.937], [1.001, 8.447, 14.625], [9.028, 6.369, 11.117], [5.746, 3.326, 8.658], [9.417, 0.921, 9.082], [5.25, 7.333, 9.895], [5.972, 8.356, 8.859], [3.092, 10.142, 5.247], [4.138, 3.494, 8.507], [8.072, 3.151, 12.159], [0.136, 7.962, 21.488], [0.184, 9.713, 23.443], [6.557, 9.713, 19.764], [1.55, 9.712, 21.968], [3.008, 4.673, 14.404], [1.304, 4.347, 17.611], [6.799, 2.705, 21.987], [7.57, 9.738, 17.753], [5.388, 0.96, 21.498], [5.149, 0.913, 19.417], [1.147, 9.934, 19.733], [9.391, 4.456, 23.079], [8.925, 8.202, 17.942], [8.243, 9.709, 23.508], [-0.051, 4.434, 19.303], [5.971, 6.228, 16.194], [7.91, 4.455, 21.7], [6.831, 4.349, 18.014], [6.799, 6.206, 21.986], [2.986, 9.71, 23.503], [8.245, 6.209, 23.508], [1.55, 2.711, 21.966], [3.947, 9.765, 19.524], [5.098, 7.963, 19.464], [1.418, 5.797, 19.797], [0.808, 7.584, 17.913], [6.802, 9.707, 21.982], [6.551, 6.312, 19.644], [4.436, 10.26, 12.886], [5.429, 2.705, 23.459], [5.383, 4.454, 21.5], [1.549, 6.212, 21.968], [2.665, 7.962, 21.684], [0.128, 5.673, 14.639], [7.914, 7.957, 21.695], [9.389, 7.958, 23.078], [5.238, 4.486, 19.37], [9.389, 3.533, 17.565], [5.385, 7.951, 21.5], [8.244, 2.705, 23.512], [9.391, 0.958, 23.077], [5.43, 6.203, 23.459], [5.021, 1.567, 13.576], [0.134, 4.46, 21.487], [2.645, 2.778, 18.179], [8.948, 0.655, 18.283], [2.976, 6.716, 16.027], [0.186, 2.711, 23.444], [7.82, 2.542, 18.374], [3.828, 4.428, 17.845], [4.132, 4.459, 23.081], [5.428, 9.707, 23.45], [2.541, 6.063, 18.163], [4.041, 6.159, 19.639], [2.667, 0.959, 21.682], [6.501, 2.653, 19.898], [4.132, 7.958, 23.081], [1.336, 2.771, 19.776], [3.633, 7.85, 17.966], [0.023, 1.138, 19.405], [2.663, 4.464, 21.684], [0.185, 6.209, 23.445], [4.736, 7.705, 16.029], [0.138, 0.965, 21.486], [4.134, 0.958, 23.079], [7.423, 9.658, 15.793], [6.192, 8.145, 17.708], [7.916, 0.958, 21.692], [7.413, 6.286, 17.54], [2.987, 2.71, 23.495], [2.986, 6.212, 23.5], [4.021, 2.659, 19.623], [1.229, 1.213, 17.737], [3.787, 1.081, 17.636], [7.005, 8.77, 13.274], [10.286, 3.661, 15.642], [6.45, 1.036, 17.831], [7.34, 6.892, 12.261], [1.039, 4.103, 11.23], [9.472, 6.391, 14.927], [9.986, 7.339, 18.198], [4.175, 0.604, 16.358], [4.387, 1.518, 15.426], [2.167, 6.584, 14.068], [1.734, 4.607, 12.31], [9.485, 6.105, 18.65], [9.224, 2.76, 19.851], [8.788, 6.042, 16.036], [6.899, 0.828, 13.799], [0.556, 4.937, 10.28], [0.896, 2.732, 11.248], [2.258, 9.598, 17.983], [1.191, 2.812, 14.31]]}, "run_times": ["melt and quench of 2 cells with the learned potential PET-MAD, 64 runs (166 atoms): 3,548 to 6,232 s each on 4 vCPUs (AMD EPYC, Intel Xeon).", "r²SCAN relaxation, 127 runs (166 atoms): 503 to 9,206 s each on 16 vCPUs (AMD EPYC, Intel Xeon).", "HSE06 single point, 4 runs (166 atoms): 653 to 1,732 s each on 16 vCPUs (AMD EPYC, Intel Xeon)."]}